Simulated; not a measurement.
{"material": "Fd-3m LuIr₂(111) on Fm-3m Pd(111)", "family": "joints between two conductors", "design": {"substrate": "Pd", "film": "LuIr2", "fit": 1}, "method": "One abrupt interface between two stoichiometric slabs in vacuum, at 0 K, with the film strained to the substrate. Indices are on the axes of each space group's standard setting. Each crystal was relaxed beforehand in r²SCAN+rVV10 in VASP. The learned potential PET-MAD ranked its faces and endings, and with D3 chose the arrangement, and but for magnetic metals and some other magnets set the film's thinning and inner displacements and each slab's far face, which DFT holds as they are. r²SCAN+rVV10 in our DFT code (PAW, 480 eV, dipole correction) relaxed up to 6 Å on each side of the interface, and the same atoms of each slab alone, for up to three pairs of endings. The values are those of the pair with the highest work of separation less the cost of its two cuts, which is the potential's less what the bare slabs gain in DFT.", "check_against_measurements": {"summary": "The works were compared with published values for 30 pairs. The 6 pairs of solid elements, whose values rest on estimated surface energies, were 0.27 J/m² off (root mean square), but the 24 of a metal on a carbide, nitride or boride, mostly measured as liquid drops and then raised by 28% (the median by which the solid metals' calculated surface energies exceed their liquids' measured surface tensions), were 1.3 J/m² too high on average, and their differences hardly beat predicting none (1.15 against 1.26 J/m²). The work functions of 41 faces, nearly all of elements, were 0.31 eV off, and 0.11 eV too low on average. Works between other compounds, and the distance, are unchecked. About a fifth of the library was added after this comparison: most of its magnets, ordered alloys and semimetals, every crystal of over 24 atoms, and those with Pr, Nd or a noble gas.", "properties": {"work of separation": {"bar": "missed, with an error in a change of 1.18 J/m², against a bar of 0.45 and 1.44 for predicting no change", "least_change_taken_as_resolved": "1.45 J/m²"}, "contact potential": {"bar": "missed, with an error in a change of 0.41 eV, against a bar of 0.30 and 0.82 for predicting no change", "least_change_taken_as_resolved": "0.45 eV"}}}, "known_limit": "Where our DFT code holds a lanthanide's 4f shell in the core, it uses pslibrary's PAW files with an added f projector. That projector was set by agreement with VASP, so a repeat in VASP isn't wholly independent.", "warnings": ["The 4f electrons of Lu are held in the core, as for a trivalent atom, by pslibrary's PAW files with an added f projector that was set by agreement with VASP.", "Nothing tests how far the two crystals would react in time, or whether this interface could be grown. Other faces, endings or oxygen contents can give very different values."], "substrate": {"formula": "Pd", "space_group": "Fm-3m", "lattice_lengths_A": [3.897, 3.897, 3.897], "face": "(111)", "cells_in_the_ending": 1, "outer_planes_before_relaxing": "Pd, Pd at 2.3 Å", "bare_work_function_eV": 5.33}, "film": {"formula": "LuIr2", "space_group": "Fd-3m", "lattice_lengths_A": [7.431, 7.431, 7.431], "face": "(111)", "cells_in_the_ending": 1, "outer_planes_before_relaxing": "Lu, Ir at 0.5 Å, Lu at 1.1 Å, Ir₃ at 2.7 Å", "on_the_relaxed_bare_face": "each element's outermost atom lies at a depth of 0.0 Å for Lu and 0.2 Å for Ir", "note": "The lattice lengths are the unstrained crystal's, and the bare levels the strained film's.", "bare_work_function_eV": 3.99}, "fit": "1 cell of LuIr₂(111) on 4 of Pd(111), with [01-1] along [10-1], in 26.3 Å² and 42 atoms; the film is strained by +4.9% and +4.9% in the plane and −3.4% along its normal", "values": {"work_of_separation_J_per_m2": 4.5, "shortest_distance_across_A": 2.43, "contact_potential_eV": -1.35}, "standard_errors": {"work_of_separation_J_per_m2": 0.19, "contact_potential_eV": 0.76, "shortest_distance_across_A": 0.13}, "definitions": {"work_of_separation_J_per_m2": "The energy to part the interface into two relaxed slabs, with the film still strained.", "shortest_distance_across_A": "The shortest distance between an atom of the substrate and one of the film.", "contact_potential_eV": "The film's work function less the substrate's, on the bare faces that join.", "standard_errors": "Rough allowances for tied endings, a field in a slab, charge in r²SCAN's bands or a semimetal's gap on the k-mesh. They aren't statistical, and leave out the method's own error."}, "search": ["the learned potential PET-MAD, with D3's dispersion, relaxed 48 placings of 3 pairs of endings, and has a work of separation of 4.61 J/m² for this one", "LuIr₂ ends, before relaxing and in one cell of its face, in Lu, Ir at 0.5 Å, Lu at 1.1 Å, Ir₃ at 2.7 Å"], "other_endings": ["in the same DFT with LuIr₂ ending in Ir₃, Lu at 1.6 Å, Ir at 2.1 Å, Lu at 2.7 Å, which ranks 0.40 J/m² behind: contact potential +0.18 eV and work of separation 4.13 J/m², with a bare work function of 5.51 eV for LuIr₂ and Ir–Pd nearest across (its joined cell's furthest atom, of Lu, moved 0.49 Å)", "in the same DFT with LuIr₂ ending in Lu, Ir₃ at 1.6 Å, which ranks 1.46 J/m² behind: contact potential −2.62 eV and work of separation 3.23 J/m², with a bare work function of 2.71 eV for LuIr₂ and Lu–Pd nearest across (its joined cell's furthest atom, of Lu, moved 0.68 Å)", "another pair of endings ties with the first, in this ranking or in the potential's alone, so its values could have come first"], "bonding": "shortest distance across 2.43 Å (Lu–Pd, the film's atom first); contacts within 1.17 times their covalent radii and 0.7 Å of both atoms' shortest: Lu–Pd 19.0 per nm² at 2.43–3.04 Å, Ir–Pd 11.4 per nm² at 2.58–2.71 Å", "structure": {"cell_A": [[5.512, 0.0, 0.0], [-2.756, 4.773, 0.0], [0.0, 0.0, 38.4]], "symbols": "Pd Pd Pd Pd Pd Pd Pd Pd Pd Pd Pd Pd Pd Pd Pd Pd Pd Pd Pd Pd Pd Pd Pd Pd Ir Ir Ir Lu Ir Lu Ir Ir Ir Lu Ir Lu Ir Ir Ir Lu Ir Lu", "substrate_atoms": 24, "positions_from_the_learned_potential_A": [[1.38, 0.8, 7.31], [0.0, 1.59, 9.56], [-1.38, 2.39, 11.79], [1.38, 0.8, 13.99], [0.03, 1.57, 16.25], [2.75, 4.77, 18.75], [0.0, 3.18, 7.31], [-1.38, 3.97, 9.56], [2.76, 4.77, 11.79], [0.01, 3.19, 14.03], [-1.38, 4.02, 16.22], [4.08, 2.42, 18.23], [4.14, 0.8, 7.31], [2.76, 1.59, 9.56], [1.38, 2.39, 11.79], [4.14, 0.79, 14.03], [2.71, 1.56, 16.22], [0.04, 4.75, 18.69], [2.76, 3.18, 7.31], [1.38, 3.97, 9.56], [0.0, 4.77, 11.79], [2.75, 3.19, 14.03], [1.39, 3.97, 16.39], [1.38, 2.38, 18.76], [1.6, 2.21, 31.08], [0.16, 4.7, 31.09], [-2.49, 4.69, 31.08], [-1.17, 2.28, 30.0], [1.56, 3.87, 29.12], [1.59, 0.69, 28.71], [4.35, 0.71, 27.11], [2.98, 3.08, 27.1], [0.19, 3.06, 27.1], [1.58, 0.68, 25.51], [-1.24, 2.29, 25.01], [1.59, 3.86, 24.57], [-1.1, 3.87, 22.93], [0.29, 1.46, 23.03], [2.99, 1.4, 22.93], [1.69, 3.79, 21.35], [1.53, 0.69, 20.82], [-1.05, 2.19, 20.65]], "relaxed_positions_A": [[1.38, 0.8, 7.31], [0.0, 1.59, 9.56], [-1.38, 2.39, 11.79], [1.36, 0.81, 14.0], [0.0, 1.59, 16.26], [2.74, 4.78, 18.76], [0.0, 3.18, 7.31], [-1.38, 3.97, 9.56], [2.76, 4.77, 11.79], [-0.01, 3.2, 14.04], [-1.4, 4.04, 16.25], [4.07, 2.42, 18.27], [4.14, 0.8, 7.31], [2.76, 1.59, 9.56], [1.38, 2.39, 11.79], [4.12, 0.79, 14.04], [2.69, 1.57, 16.25], [0.02, 4.76, 18.71], [2.76, 3.18, 7.31], [1.38, 3.97, 9.56], [0.0, 4.77, 11.79], [2.73, 3.19, 14.04], [1.36, 3.98, 16.4], [1.37, 2.39, 18.78], [1.59, 2.23, 31.1], [0.15, 4.72, 31.11], [-2.5, 4.71, 31.09], [-1.18, 2.3, 30.02], [1.55, 3.89, 29.14], [1.58, 0.71, 28.73], [4.34, 0.73, 27.13], [2.97, 3.1, 27.12], [0.18, 3.08, 27.12], [1.57, 0.7, 25.52], [-1.31, 2.31, 25.0], [1.59, 3.88, 24.62], [-0.99, 3.85, 22.96], [0.34, 1.45, 23.06], [3.03, 1.36, 22.95], [1.73, 3.78, 21.34], [1.53, 0.66, 20.86], [-1.01, 2.17, 20.65]], "largest_force_eV_per_A": 0.019}, "run_times": ["structure search with the learned potential PET-MAD and D3 (42 atoms): 105 s on 16 vCPUs (AMD EPYC).", "r²SCAN+rVV10 relaxation of a slab in our DFT code, 6 runs (18 to 42 atoms): 70 to 578 s each on 16 vCPUs (AMD EPYC, Intel Xeon).", "r²SCAN+rVV10 single point of a slab in our DFT code, 6 runs (18 to 42 atoms): 67 to 339 s each on 16 vCPUs (AMD EPYC, Intel Xeon).", "r²SCAN+rVV10 relaxation of a slab in our DFT code (24 atoms): 18 s on 16 vCPUs (AMD EPYC).", "r²SCAN+rVV10 single point of a slab in our DFT code (24 atoms): 69 s on 16 vCPUs (Intel Xeon)."]}